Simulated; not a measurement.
{"formula": "MgTe", "space_group": "F-43m", "property": "band gap", "method": {"name": "HSE06, without phonons or spin–orbit coupling, but for the values that name the coupling", "program": "dft", "known_error": "In our tests on 150 semiconductors to which it gave 1 to 4 eV, HSE06 missed the measured gap by 0.3 eV on average, and was up to about 1 eV too narrow in ionic ones."}, "notes": ["The change that spin–orbit coupling makes to the gap is from HSE06 made self-consistent with it.", "In our tests on 16 gaps under 4 eV, HSE06 with the coupling was 0.2 eV narrower than measured on average, and it can be 1 eV narrower in an ionic crystal."], "structure": {"cell": {"a": 6.441}, "sites": [["Mg", "4a", 0, 0, 0], ["Te", "4c", 0.25, 0.25, 0.25]], "relaxed_in": "r²SCAN+rVV10", "starting_structure": "a calculated one from the Open Quantum Materials Database"}, "values": {"band_gap_eV": 3.33, "gap_type": "direct", "valence_top_at": "Γ", "conduction_bottom_at": "Γ", "least_direct_gap_eV": 3.33, "band_gap_with_spin_orbit_eV": 3.05, "least_direct_gap_with_spin_orbit_eV": 3.05}, "measured": ["Measured: band gap 3.5 eV (quoted in the Experimental column of Table 1).", "Measured: band gap 3.6 eV.", "Measured: band gap 3.4 eV (zincblende, direct, low temperature)."], "ground_state": {"method": "r²SCAN+rVV10", "program": "dft", "energy_above_hull_meV_per_atom": 0, "band_gap_eV": 3.1, "band_gap_with_spin_orbit_eV": 2.84, "magnetic_order": "none"}, "run_times": {"this_property": ["HSE06 single point (2 atoms, 4×4×4 k-mesh): 3 s on 16 vCPUs (AMD EPYC).", "HSE06+SOC single point (2 atoms, 4×4×4 k-mesh): 8 s on 16 vCPUs (AMD EPYC).", "Together these used 2.9 vCPU-minutes."]}}